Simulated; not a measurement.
{"formula": "GeO2", "space_group": "P4_2/mnm", "property": "a dopant's or impurity's charge states, levels and formation energy", "of": {"defect": "Sb on Ge's site"}, "series": ["Guests on Ge's site in GeO2 (P4_2/mnm)", "Sb on Ge's site in different crystals"], "results": {"r²SCAN": {"method": {"name": "r²SCAN supercell at one k-point, searched from several starting structures in PBEsol, corrected for its size, and set against HSE06's band edges, with the energies of the states that are stable or nearly so from a larger supercell of 234 atoms", "program": "VASP 6.6.1 for the supercells and the alignment of the band edges, and our DFT code for the host's permittivities, gap in HSE06 and competing phases, with our own scripts for the search, the relaxations and the size correction", "known_error": "As it's run here, 16 levels of single donors were 0.12 eV from measured ones on average, or 39% of their mean depth. It gave no value for 4 more, which may be the harder ones. The tests of the method as it's run here weren't blind: the calculation, and our rules for which values count, were refined after results on those cases had been seen, though nothing was fitted to them. With earlier builds and no larger supercell, a blind test missed our pass mark on 20 donors, whose depths were 0.15 eV from measured ones on average (75% of the mean depth). Formation energies were checked only for 8 interstitial 3d metals in Si, and were 0.43 eV (16%) from measured ones on average, and mostly too low.", "formation_energies": "They are VASP's, all raised by 0.04 eV, which is our DFT code's difference from it on single points at a charge of +1, each with its own elements. That is because VASP's PAW files here are lighter."}, "values": {"host_band_gap_in_HSE06_eV": 3.76, "stable_charges": [1, 0], "further_charges_may_be_stable": true, "transition_levels": [{"charges": "+1/0", "rests_on": "a hydrogen-like model with r²SCAN's band mass", "above_valence_band_eV": 3.73, "below_conduction_band_eV": 0.02, "kind": "shallow donor"}], "formation_energy_with_fermi_level_at_valence_band_top_eV": {"+1": -1.96, "0": 1.78}, "formation_energy_with_fermi_level_in_mid_gap_eV": -0.08, "growth_for_these_energies": {"favours_the_defect": "most", "chemical_potentials_from_elements_at_0_K_eV": {"Sb": -0.57, "Ge": -1.53}, "in_equilibrium_with": ["solid SbO₂ from the Materials Project"]}}, "bader_charges": {"method": "Bader's partition of r²SCAN's density in our DFT code, on VASP's structures and spins, in units of e. They are usually much smaller than formal charges.", "by_the_cell's_charge": {"+1": {"guest": 3.19, "atom_that_it_replaces": 2.61, "nearest_neighbours": [{"element": "O", "count": 6, "mean_charge": -1.3, "in_the_perfect_crystal": -1.3}]}}}, "second_code": {"method": "Our DFT code repeated the stable states in r²SCAN as single points on VASP's structures and spins, with its own PAW files and its own energies of the elements. It then searched each for a lower electronic state, with the spin free and the atoms held. The structures, the band edges, any change in a larger supercell and any hydrogen-like estimate are taken from the first calculation, so those aren't checked.", "formation_energy_from_the_elements_in_mid_gap": {"VASP_eV": 0.83, "dft_eV": 0.88, "difference_as_percent": 5.3}, "search_by_charge": {"+1": "It found no state more than 0.05 eV lower."}}}, "HSE06": {"method": {"name": "HSE06 supercell at one k-point, with the atoms relaxed from where r²SCAN left them after a search in PBEsol, and corrected for its size, with r²SCAN's changes of energy in a larger supercell of 234 atoms", "program": "Our DFT code, after the semilocal runs in VASP 6.6.1, with our own scripts for the search, the relaxations and the size correction", "known_error": "As it's run here, 19 levels of single donors were 0.10 eV from measured ones on average, or 32% of their mean depth. It gave no value for 1 more, which may be the harder ones. The tests of the method as it's run here weren't blind: the calculation, and our rules for which values count, were refined after results on those cases had been seen, though nothing was fitted to them. With an earlier build of VASP, no larger supercell and the atoms held, a blind test missed our pass mark on 20 donors, whose depths were 0.13 eV from measured ones on average (59% of the mean depth)."}, "values": {"host_band_gap_eV": 3.78, "stable_charges": [1, 0], "further_charges_may_be_stable": true, "transition_levels": [{"charges": "+1/0", "rests_on": "a hydrogen-like model with r²SCAN's band mass", "above_valence_band_eV": 3.75, "below_conduction_band_eV": 0.02, "kind": "shallow donor"}]}}, "DD-RSH-CAM": {"method": {"name": "DD-RSH-CAM supercell at one k-point, with the atoms relaxed from where r²SCAN left them after a search in PBEsol, and corrected for its size, with r²SCAN's changes of energy in a larger supercell of 234 atoms", "program": "Our DFT code, after the semilocal runs in VASP 6.6.1, with our own scripts for the search, the relaxations and the size correction", "known_error": "As it's run here, 20 levels of single donors were 0.15 eV from measured ones on average, or 50% of their mean depth, and mostly too deep. The tests of the method as it's run here weren't blind: the calculation, and our rules for which values count, were refined after results on those cases had been seen, though nothing was fitted to them. With an earlier build of VASP, no larger supercell and the atoms held, a blind test missed our pass mark on 17 donors, whose depths were 0.19 eV from measured ones on average (79% of the mean depth)."}, "values": {"host_band_gap_eV": 5.19, "stable_charges": [1, 0], "further_charges_may_be_stable": true, "transition_levels": [{"charges": "+1/0", "rests_on": "a hydrogen-like model with r²SCAN's band mass", "above_valence_band_eV": 5.17, "below_conduction_band_eV": 0.02, "kind": "shallow donor"}]}}}, "agreement": "The functionals r²SCAN, HSE06 and DD-RSH-CAM agree that this defect can turn positive (a donor level), and that it is stable at a charge of +1 and 0. A level counts here however deep it is, and needn't dope the crystal. Further charges may be stable in each. The one level that can be compared is (+1/0): r²SCAN, HSE06 and DD-RSH-CAM make it shallow by the same hydrogen-like model, and differ by 1% of the gap. These results aren't independent: the hybrids start from r²SCAN's structures and spins, or from each other's, and try no other charge, and r²SCAN takes HSE06's band edges.", "formation_energy_from_the_elements_in_mid_gap": {"about": "The guest comes from its element at 0 K, and any atom that it replaces returns to its own, so no compound limits their chemical potentials. The Fermi level is in the middle of HSE06's gap, and each method has its own lowest charge there. The elements have r²SCAN's structures and magnetic orders in each method, but for weak moments and moves worth under 0.05 eV, and any change that r²SCAN found in a larger supercell is added in each. Unless it's noted otherwise, the r²SCAN and rev-vdW-DF2 values are VASP's, shifted by our DFT code's difference from it on single points in r²SCAN. The HSE06 value comes from the same code and supercells as its levels, with no dispersion forces. The rev-vdW-DF2 value comes from single points in VASP on r²SCAN's structures and spins, at each charge within 0.5 eV of the lowest in r²SCAN. HSE06's and rev-vdW-DF2's formation energies haven't been checked against measurements.", "r²SCAN": {"program": "VASP, shifted towards our DFT code", "charge": 1, "energy_eV": 0.88}, "HSE06": {"program": "our DFT code", "charge": 1, "energy_eV": 0.95, "by_charge_with_fermi_level_at_valence_band_top_eV": {"+1": -0.94}}, "rev-vdW-DF2": {"program": "VASP, shifted towards our DFT code", "charge": 1, "energy_eV": 1.17}, "agreement": {"on_the_sign": "they agree", "spread_eV": 0.29, "spread_as_percent_of_the_mean_size": 29}}, "explaining_quantities": {"about": "These are for the first supercell, and the charges that came out stable, except those whose energy is only an estimate. Each functional relaxes from the last one's structure, and stops once it's predicted to gain under 8 meV more (16 in r²SCAN, after its first step), so distances may be a few hundredths of an Å off its own minimum, or still the last one's. One k-point can split bonds that should be equal, by as much as 6% for a soft centre in a narrow gap, and so a splitting of that size doesn't show a real distortion. A guest's move off its site may be false too. Orbitals are Kohn–Sham ones at the supercell's one k-point, which misses the band edges, and count from that functional's own valence-band top with no correction for the cell's charge, so they aren't transition levels. The nearest atoms needn't all be bonded.", "host_band_edges_on_r²SCAN's_structure_with_the_mean_potentials_aligned": {"r²SCAN": {"valence_band_top_eV": 0.0, "conduction_band_bottom_eV": 2.48}, "HSE06": {"valence_band_top_eV": -0.94, "conduction_band_bottom_eV": 2.82}}, "host_static_permittivity_in_r²SCAN_principal_values": [10.5, 14.3, 14.3], "r²SCAN": {"moments_and_shares": "within VASP's atomic spheres", "nearest_atoms_of_the_replaced_atom_Å": {"O": [1.88, 1.88, 1.88, 1.88, 1.9, 1.9]}, "by_charge": {"+1": {"no_atom_moved_in_this_functional": true, "nearest_atoms_Å": {"O": [1.95, 1.95, 1.95, 1.95, 1.95, 1.96]}, "guest_off_its_site_Å": 0.0, "largest_move_of_a_host_atom_Å": 0.07, "the_cell's_moment_μB": 0, "highest_filled_orbital": {"eV": -0.25, "percent_on_the_guest": 0}, "lowest_empty_orbital": {"eV": 3.37, "percent_on_the_guest": 5}}}}, "HSE06": {"moments_and_shares": "Hirshfeld's and Voronoi's, in our DFT code", "nearest_atoms_of_the_replaced_atom_Å": {"O": [1.88, 1.88, 1.88, 1.88, 1.91, 1.91]}, "by_charge": {"+1": {"nearest_atoms_Å": {"O": [1.95, 1.95, 1.95, 1.95, 1.95, 1.95]}, "guest_off_its_site_Å": 0.0, "largest_move_of_a_host_atom_Å": 0.08, "the_cell's_moment_μB": 0, "highest_filled_orbital": {"eV": -0.25, "percent_on_the_guest": 0}, "lowest_empty_orbital": {"eV": 4.73, "percent_on_the_guest": 4}}}}, "DD-RSH-CAM": {"moments_and_shares": "Hirshfeld's and Voronoi's, in our DFT code", "nearest_atoms_of_the_replaced_atom_Å": {"O": [1.87, 1.87, 1.87, 1.87, 1.92, 1.92]}, "by_charge": {"+1": {"nearest_atoms_Å": {"O": [1.94, 1.94, 1.94, 1.94, 1.95, 1.95]}, "guest_off_its_site_Å": 0.0, "largest_move_of_a_host_atom_Å": 0.07, "the_cell's_moment_μB": 0, "highest_filled_orbital": {"eV": -0.26, "percent_on_the_guest": 0}, "lowest_empty_orbital": {"eV": 6.26, "percent_on_the_guest": 4}}}}}, "structure": {"host": {"relaxed_in": "r²SCAN", "relaxed_by": "our DFT code", "cell": {"a": 4.412, "c": 2.87}, "sites": [["Ge", "2a", 0, 0, 0], ["O", "4f", 0.3061, 0.3061, 0]], "starting_structure": "a measured one from the Crystallography Open Database"}, "defect_in_r²SCAN": {"supercell_vectors_Å": [[0.0, 8.823, -5.74], [8.823, 0.0, -5.74], [-8.823, 0.0, -5.74]], "the_16_nearest_atoms_from_the_guest_by_charge_Å": {"+1": [["O", 0.88, -0.88, 1.51], ["O", 0.88, -0.88, -1.5], ["O", -0.88, 0.88, -1.5], ["O", -0.88, 0.88, 1.5], ["O", 1.38, 1.38, 0.0], ["O", -1.38, -1.38, 0.0], ["Ge", 0.0, 0.0, -2.93], ["Ge", 0.0, 0.0, 2.93], ["O", 3.04, -1.33, 0.0], ["O", -1.33, 3.04, 0.0], ["O", -3.04, 1.33, 0.0], ["O", 1.33, -3.04, 0.0], ["O", 1.35, 1.35, -2.87], ["O", 1.35, 1.35, 2.87], ["O", -1.35, -1.35, -2.87], ["O", -1.35, -1.35, 2.87]]}}}, "notes": {"on all the methods": ["Charges from +1 to −1 were calculated, in a supercell of 96 atoms whose images lie 10.5 Å apart. There, at one mean-value k-point, away from Γ, VASP relaxed 15 defect structures with PBEsol, and then, with r²SCAN, the best at each charge that the defect held. A relaxation stops, often at its first step in the second functional, once it is predicted to gain under 4 meV more in the first or 8 meV in the second (16 after its first step), and that gain is counted. One that runs out of steps may have up to 50 meV left. The size correction (after Kumagai and Oba) uses a static permittivity of 10.5 to 14.3 by axis. Of the structures in PBEsol, 4 began from random distortions, at a charge of +1. Where PBEsol left other forms near the best there, the lowest few were relaxed in r²SCAN too. That stage found no clearly lower state that is counted.", "At a charge of −1 the extra electrons spread widely from each of the search's usual starting structures that settled in PBEsol, whose conduction band lies too low. So four distorted starting structures were relaxed again at a k-point where that band lies 0.81 eV higher. None gave a settled structure with those electrons localised in the gap. A DX centre isn't ruled out.", "Only the nearest neighbours are listed, so longer bonds may be left out.", "Every value leaves out spin–orbit coupling, which in r²SCAN hardly changes the host's gap.", "The host was relaxed with its symmetry kept. On a coarser k-mesh that both codes took, VASP's gap with the supercell's PAW files differs from our DFT code's in HSE06 by −0.042 eV (−1.1%), and in DD-RSH-CAM by −0.134 eV (−2.6%). The conduction-band bottom is set by our DFT code's gap, so depths below it from VASP's cells would change by as much against VASP's own.", "DD-RSH-CAM's share of exact exchange comes from the electronic permittivity in r²SCAN, and wasn't made self-consistent. Fitted to the screening in the random-phase approximation on r²SCAN's bands, its inverse range is 1.53 Å⁻¹.", "The search can still miss a lower structure. In 91 settled defects of a random sample, twelve further random starting structures at each charge that they held lowered the least energy at some Fermi level by over 0.1 eV in 11, in r²SCAN's first supercell. The median of those falls was 0.4 eV (17% of the gap), and the largest 1.9 eV. Counting unstable charges too, 27 of 424 states fell by over 0.1 eV. This record's values include no such further random structures.", "To scale any error here, 0.1 eV is 2.7% of this crystal's gap in HSE06. The tests and other runs of ours that the methods' notes cite mostly used earlier builds of the programs."], "on r²SCAN": ["Aligned by the mean electrostatic potential, HSE06's valence-band top lies 0.94 eV below r²SCAN's, and its conduction-band bottom 0.34 eV above r²SCAN's, whose gap is 2.48 eV with the supercell's settings. Unless it is said below, a deep level stays put while those edges move, so its depth changes by that edge's shift.", "With r²SCAN, VASP also relaxed the states that are stable or nearly so in a larger supercell, of 234 atoms whose images lie 13.5 Å apart, and corrected them likewise. That changed their energies by −0.04 eV at +1. The results include those changes, while the structures are the first cell's. Any other charge takes the change of the nearest one that was repeated. Counting from the valence-band top, the first cell alone gave (+1/0) shallow, about 0.022 eV from the conduction-band bottom by a hydrogen-like model.", "The level (+1/0) is shallow: no deeper state of its electron was found by a search that began in PBEsol, and a hydrogen-like model with a calculated band mass of 0.27 free-electron masses binds it by roughly 0.022 eV.", "At a charge of +1, it has 6 O at 1.95 Å, where Ge had 6 O at 1.88 to 1.91 Å.", "O₂ is taken as no richer than at 1000 K and 1 bar, and all else is at 0 K. With the Fermi level less than 1.96 eV above the valence-band top its energy is below zero, so it would form until it had pushed the Fermi level back.", "HSE06 often makes so wide a gap too narrow, by a few tenths of an eV or, in the widest, by over 2 eV, so levels may lie further from one edge or both than is given, and one just inside the true gap may be missed. The edges' error also passes into the formation energies of charged states, and of those with a shallow or localised carrier.", "The chemical potentials rest on energies at 0 K in r²SCAN, by our DFT code, of the elements, the host and any competing phases, each relaxed within its symmetry and searched for lower magnetic states in small cells. Those phases were picked from lists of known and predicted crystals by earlier calculations and learned potentials' estimates, so one may have been missed. Unmeasured cells that seem to be only the host with a little of the guest weren't counted.", "The formation energy depends only on the difference between the two chemical potentials, and other pairs may give the same."], "on HSE06": ["Our DFT code then relaxed the perfect cell and two of the defect's structures in HSE06, on the same lattice. The perfect cell's atoms moved by up to 0.01 Å, which gained 0.04 eV, and the defect's structures were given the same moves beforehand. The valence-band top and the gap of 3.78 eV are HSE06's by our DFT code for the crystal's own cell, whose atoms were relaxed likewise, but on a k-mesh and with its symmetry kept. That widened the gap by 0.02 eV.", "At each structure's end our DFT code searched for a lower electronic state, with the net spin free. The atoms were held in that search, so it can miss a state that is lower only once they have moved. For the states that count it found none more than 0.03 eV lower.", "With r²SCAN, VASP also relaxed the states that are stable or nearly so in a larger supercell, of 234 atoms whose images lie 13.5 Å apart, and corrected them likewise. That changed their energies by −0.04 eV at +1. HSE06 wasn't run in that cell, and its energies at those charges are given the same changes. Any other charge takes the change of the nearest one that was repeated.", "As the Fermi level rises through the gap, the defect's charge goes from +1 to 0. (+1/0) is shallow: no deeper state of its electron was found, and a hydrogen-like model with a calculated band mass of 0.27 free-electron masses binds it by roughly 0.022 eV. No negative state was found to be stable in the gap.", "Counting from the valence-band top, the study from r²SCAN's energies, in HSE06's gap of 3.76 eV on r²SCAN's structure, has (+1/0) shallow, about 0.022 eV from the conduction-band bottom by a hydrogen-like model.", "At a charge of +1, it has 6 O at 1.95 Å, where Ge had 6 O at 1.87 to 1.92 Å.", "The defect's own relaxation in HSE06 gained 0.01 eV at +1 and 0.01 eV at 0.", "A shallow level's depth isn't the hybrid's own, since the model takes the mass and permittivity that the study in r²SCAN used. HSE06 often makes so wide a gap too narrow, by a few tenths of an eV or, in the widest, by over 2 eV, so levels may lie further from one edge or both than is given, and one just inside the true gap may be missed."], "on DD-RSH-CAM": ["Our DFT code then relaxed the perfect cell and two of the defect's structures in DD-RSH-CAM, on the same lattice. The perfect cell's atoms moved by up to 0.01 Å, which gained 0.12 eV, and the defect's structures were given the same moves beforehand. The valence-band top and the gap of 5.19 eV are DD-RSH-CAM's by our DFT code for the crystal's own cell, whose atoms were relaxed likewise, but on a k-mesh and with its symmetry kept. That widened the gap by 0.04 eV. DD-RSH-CAM's share of exact exchange falls from 100% at short range to 25% at long range, which is the inverse of the crystal's electronic permittivity, and is half way between at 0.3 Å.", "At each structure's end our DFT code searched for a lower electronic state, with the net spin free. The atoms were held in that search, so it can miss a state that is lower only once they have moved. For the states that count it found none more than 0.03 eV lower.", "With r²SCAN, VASP also relaxed the states that are stable or nearly so in a larger supercell, of 234 atoms whose images lie 13.5 Å apart, and corrected them likewise. That changed their energies by −0.04 eV at +1. DD-RSH-CAM wasn't run in that cell, and its energies at those charges are given the same changes. Any other charge takes the change of the nearest one that was repeated.", "As the Fermi level rises through the gap, the defect's charge goes from +1 to 0. (+1/0) is shallow: no deeper state of its electron was found, and a hydrogen-like model with a calculated band mass of 0.27 free-electron masses binds it by roughly 0.022 eV. No negative state was found to be stable in the gap.", "Counting from the valence-band top, the study from r²SCAN's energies, in HSE06's gap of 3.8 eV, has (+1/0) shallow, about 0.022 eV from the conduction-band bottom by a hydrogen-like model.", "At a charge of +1, it has 6 O at 1.94 Å, where Ge had 6 O at 1.87 to 1.92 Å.", "The defect's own relaxation in DD-RSH-CAM gained 0.01 eV at +1 and 0.01 eV at 0.", "A shallow level's depth isn't the hybrid's own, since the model takes the mass and permittivity that the study in r²SCAN used. In our tests on oxides of Zn, Cd or main-group metals, DD-RSH-CAM's gap was usually wider than the measured one, in nine of them by 0.7 eV on average. So this gap may be too wide, and levels may lie nearer one edge or both than is given."]}, "run_times": ["HSE06 single point, with a search for lower states, in our DFT code (96 atoms): 311 s on 8 vCPUs (AMD EPYC).", "HSE06 relaxation, with a search for lower states, in our DFT code, 3 runs (96 atoms): 208 to 2,023 s each on 8 vCPUs (AMD EPYC, Intel Xeon).", "HSE06 band edges of the host in our DFT code (6 atoms): 5 s on 16 vCPUs (AMD EPYC).", "HSE06 relaxation of the host's own cell in our DFT code (6 atoms): 18 s on 8 vCPUs (AMD EPYC).", "HSE06 band edges of the host in our DFT code (6 atoms): 11 s on 8 vCPUs (AMD EPYC).", "DD-RSH-CAM single point, with a search for lower states, in our DFT code (96 atoms): 430 s on 8 vCPUs (AMD EPYC).", "DD-RSH-CAM relaxation, with a search for lower states, in our DFT code, 3 runs (96 atoms): 293 to 2,029 s each on 8 vCPUs (AMD EPYC, Intel Xeon).", "DD-RSH-CAM band edges of the host in our DFT code (6 atoms): 8 s on 16 vCPUs (AMD EPYC).", "DD-RSH-CAM relaxation of the host's own cell in our DFT code (6 atoms): 23 s on 8 vCPUs (AMD EPYC).", "DD-RSH-CAM band edges of the host in our DFT code (6 atoms): 26 s on 8 vCPUs (AMD EPYC).", "HSE06 single point of a reference in our DFT code, 2 runs (2 atoms): 20 to 36 s each on 8 vCPUs (AMD EPYC).", "r²SCAN single point, with a search for lower states, in our DFT code, 2 runs (96 atoms): 49 to 57 s each on 8 vCPUs (AMD EPYC).", "r²SCAN single point of a reference in our DFT code, 2 runs (2 atoms): 4 to 5 s each on 8 vCPUs (AMD EPYC)."]}